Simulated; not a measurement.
{"formula": "TiTa5Sn2", "space_group": "P-4m2", "property": "magnetic moments under pressure", "method": {"name": "r²SCAN, from cells of slightly less and more volume with the shape and atoms relaxed, at 0 K", "program": "dft", "known_error": "In our tests of r²SCAN on three strongly magnetic metals, the net moment's fall with pressure was within 12% of the measured one in two of them, but three times too small in YFe₂, and in 29 crystals whose d ln m/d ln V was 1 or more, another meta-GGA found no magnetic order in half, and typically differed by a factor of two in the rest."}, "notes": ["The values leave out spin–orbit coupling."], "caution": "Some of these results are doubtful; see the notes after them.", "structure": {"cell": {"a": 5.29, "c": 5.272}, "sites": [["Ti", "1a", 0, 0, 0], ["Ta", "1d", 0, 0, 0.5], ["Ta", "4k", 0.25, 0.5, 0.2591], ["Sn", "2g", 0, 0.5, 0.7588]], "relaxed_in": "r²SCAN", "starting_structure": "a calculated one from the Open Quantum Materials Database"}, "values": {"log_moment_slope_with_log_volume": 8.03, "hydrostatic_bulk_modulus_GPa": 174}, "ground_state": {"method": "r²SCAN", "program": "dft", "energy_above_hull_meV_per_atom": 52, "magnetic_order": "antiferromagnetic"}, "notes_on_the_results": {"notes": ["With 2% less and more volume (steps of 0.02 in ln V), and the shape and atoms relaxed, in the same magnetic order, the pressure changes by +3.61 and −3.34 GPa, which is a bulk modulus of 174 GPa. Each 1% of volume changes a by 0.31% and c by 0.38%.", "The integral of the spin density's size, which is 0.10 μB per atom, changes by −18.00% when squeezed and by +14.12% when stretched, so d ln m/d ln V is 8.03.", "Its elastic constants didn't settle whether the structure is mechanically stable, and these results are for it with its symmetry kept.", "The remaining notes are on the crystal's structure and ground state.", "DFT often gives a metal weak moments that the real one lacks, so this one's may not be real."]}, "run_times": {"this_property": ["r²SCAN relaxation in a fixed cell, 7 runs (16 atoms, 7×7×7 k-mesh, spin-polarised): from 36 s (2 steps) to 79 s (5 steps) on 16 vCPUs (AMD EPYC), summing to 6.5 min."]}}